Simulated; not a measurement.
{"formula": "TlGaSiO4", "space_group": "P6_3", "property": "Bader charges", "method": {"name": "r²SCAN, with Bader's analysis of the density", "program": "our DFT code", "known_error": "In our tests on over 100 crystals, our DFT code's and VASP's mean charges of an element differed by 0.01 e in the median, and by about 0.3 e at most, in perchlorates, where our DFT code's match a calculation with all the electrons."}, "notes": ["A Bader charge is not an oxidation state: in a salt it's usually smaller, and in an alloy it also counts how the atoms share the space.", "Our own script averages the atoms' charges, and gives any maximum of the density on a bond between two like atoms of a non-metal or metalloid to those atoms.", "The values leave out spin–orbit coupling.", "The remaining notes are on the crystal's structure and ground state.", "The gap in r²SCAN is typically 20 to 30% too narrow, by our tests.", "With spin–orbit coupling a gap in r²SCAN is usually too narrow, so it needn't be nearer the real one than the gap without."], "structure": {"cell": {"a": 5.263, "c": 8.996}, "sites": [["Tl", "2a", 0, 0, 0], ["Ga", "2b", "1/3", "2/3", 0.2006], ["Si", "2b", "1/3", "2/3", 0.8176], ["O", "2b", "1/3", "2/3", 0.9978], ["O", "6c", 0.0237, 0.6302, 0.7601]], "relaxed_in": "r²SCAN", "starting_structure": "a calculated one, made by putting other elements into a structure from the Materials Project or the Crystallography Open Database and relaxing it with the learned potential PET-OMat"}, "values": {"mean_charges_e": {"Tl": 0.81, "Ga": 2.02, "Si": 3.33, "O": -1.54}, "mean_basin_volumes_Å3": {"Tl": 28.8, "Ga": 8.6, "Si": 2.8, "O": 16.5}}, "ground_state": {"method": "r²SCAN", "program": "our DFT code", "energy_above_hull_meV_per_atom": 0, "magnetic_order": "none"}, "run_times": {"this_property": ["Our DFT code, r²SCAN single point with Bader charges (14 atoms, 245 k-points): 34 s on 4 vCPUs (Intel Xeon)."]}}